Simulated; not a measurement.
{"formula": "NbS3", "space_group": "P-1", "property": "electric field gradients and quadrupole couplings", "method": {"name": "r²SCAN+rVV10", "program": "dft", "known_error": "In our tests on 74 crystals, 83 quadrupole couplings of various elements lay typically 10% from the measured ones, and within 25% four times in five, though small ones can be far off."}, "notes": ["The gradients are for atoms at rest. Vzz is the tensor's principal value of largest size. A coupling is the size of eQVzz/h, for the isotope's tabulated quadrupole moment Q (Stone, IAEA, INDC(NDS)-0833, 2021). A site's number counts its element's sites in the structure's order."], "caution": "The crystal's structure or ground state is in some doubt; see the notes after the results.", "structure": {"cell": {"a": 4.995, "b": 6.754, "c": 9.184, "alpha": 90.07, "beta": 97.19, "gamma": 90.02}, "sites": [["Nb", "2i", 0.2137, 0.0973, 0.3447], ["Nb", "2i", 0.2167, 0.6492, 0.3537], ["S", "2i", 0.0244, 0.6229, 0.8126], ["S", "2i", 0.0352, 0.133, 0.837], ["S", "2i", 0.26, 0.3661, 0.544], ["S", "2i", 0.2651, 0.8856, 0.5633], ["S", "2i", 0.3662, 0.8678, 0.1564], ["S", "2i", 0.3779, 0.3764, 0.1857]], "relaxed_in": "r²SCAN+rVV10", "starting_structure": "a calculated one from the Materials Project"}, "values": {"sites": {"Nb1": {"Vzz_1e21_V_per_m2": 11.1, "asymmetry": 0.18, "Vzz_axis": "along a", "isotope": "93Nb", "quadrupole_coupling_size_MHz": 86.2, "highest_NQR_line_MHz": 14.3}, "Nb2": {"Vzz_1e21_V_per_m2": 10.2, "asymmetry": 0.21, "Vzz_axis": "along a", "isotope": "93Nb", "quadrupole_coupling_size_MHz": 79.1, "highest_NQR_line_MHz": 13.1}, "S1": {"Vzz_1e21_V_per_m2": 19.0, "asymmetry": 0.31, "isotope": "33S", "quadrupole_coupling_size_MHz": 31.9, "highest_NQR_line_MHz": 16.2}, "S2": {"Vzz_1e21_V_per_m2": 18.8, "asymmetry": 0.05, "isotope": "33S", "quadrupole_coupling_size_MHz": 31.6, "highest_NQR_line_MHz": 15.8}, "S3": {"Vzz_1e21_V_per_m2": 3.94, "asymmetry": 0.75, "isotope": "33S", "quadrupole_coupling_size_MHz": 6.62, "highest_NQR_line_MHz": 3.6}, "S4": {"Vzz_1e21_V_per_m2": 2.45, "asymmetry": 0.38, "isotope": "33S", "quadrupole_coupling_size_MHz": 4.11, "highest_NQR_line_MHz": 2.1}, "S5": {"Vzz_1e21_V_per_m2": 19.0, "asymmetry": 0.04, "isotope": "33S", "quadrupole_coupling_size_MHz": 31.8, "highest_NQR_line_MHz": 15.9}, "S6": {"Vzz_1e21_V_per_m2": 19.0, "asymmetry": 0.29, "isotope": "33S", "quadrupole_coupling_size_MHz": 31.9, "highest_NQR_line_MHz": 16.2}}}, "ground_state": {"method": "r²SCAN+rVV10", "program": "dft", "energy_above_hull_meV_per_atom": 21, "magnetic_order": "none"}, "notes_on_the_results": {"notes": ["By Löwdin's projections, Nb1's d orbitals hold 4.05 electrons, and dxy + dx²−y² − (dxz + dyz)/2 − dz² is +0.43, with z along the axis of Vzz; Nb2's d orbitals hold 4.02 electrons, and dxy + dx²−y² − (dxz + dyz)/2 − dz² is +0.44, with z along the axis of Vzz. These counts move charge from anions to cations, so they compare only between sites with like neighbours, and to about 0.03 electron. A positive imbalance makes Vzz more positive, but uneven p orbitals, which aren't counted, often outweigh it.", "The remaining notes are on the crystal's structure and ground state.", "The crystal lies 21 meV per atom above another structure of this formula, one from the Materials Project in space group P2_1/m.", "In r²SCAN+rVV10, a gap as narrow as this crystal's is often half the real one, or less."]}, "run_times": {"this_property": ["r²SCAN+rVV10 single point with electric field gradients (16 atoms, 128 k-points): 13 s on 16 vCPUs (AMD EPYC).", "r²SCAN+rVV10 single point (16 atoms, 128 k-points): 22 s on 16 vCPUs (AMD EPYC).", "Together these used 9.3 vCPU-minutes."]}}